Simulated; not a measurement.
{"formula": "ZnSb", "space_group": "Pbca", "property": "relaxed structure and ground state", "method": {"name": "HSEsol", "program": "dft", "in_general": "The crystal is relaxed with density functional theory in a plane-wave PAW code, using HSEsol, a hybrid of PBEsol with a quarter of exact exchange at short range, with spin. DFT starts from a learned potential's guess (PET-MAD or PET-OMat) where that lies near the starting structure, and from the starting structure too where the guess goes far. A few collinear magnetic orders are tried wherever a moment survives, and the relaxation keeps the starting symmetry unless such an order lowers it. All this is at 0 K, for perfectly ordered crystals, without zero-point energy, spin–orbit coupling, a Hubbard U or long-range dispersion forces. Here r²SCAN relaxes each crystal first and searches its magnetic orders. HSEsol then relaxes it again on a coarser k-mesh, and its energy is corrected to the usual mesh by the change that r²SCAN shows between the two. In HSE06, where we tested it, that leaves an error of about 2 meV per atom in an insulator, and up to 20 in a metal. Where both functionals give a crystal no moments and a gap of over 0.15 eV, and r²SCAN shows that the coarser mesh displaces its structure, that is corrected in the same way.", "caveats": ["HSEsol keeps HSE06's screening length, which HSE06's authors chose partly by its agreement with 13 solids' measured band gaps, and this crystal may have been among them."]}, "values": {"volume_Å3_per_atom": 23.79, "density_g_per_cm3": 6.53, "formation_energy_eV_per_atom": -0.083, "band_gap_eV": 0.56, "least_direct_gap_eV": 1.01, "magnetic_order": "none"}, "structure": {"cell": {"a": 6.133, "b": 7.686, "c": 8.073}, "sites": [["Zn", "8c", 0.0401, 0.1071, 0.1283], ["Sb", "8c", 0.1422, 0.5825, 0.8913]], "relaxed_in": "HSEsol", "starting_structure": "a measured one from the Crystallography Open Database", "before_relaxation": {"space_group": "Pbca", "cell": {"a": 6.218, "b": 7.741, "c": 8.115}, "sites": [["Zn", "8c", 0.0461, 0.1115, 0.1327], ["Sb", "8c", 0.142, 0.5841, 0.8917]]}}, "measured": ["Measured at an unlisted temperature: a = 6.218 Å, b = 7.741 Å and c = 8.115 Å (Wyckoff, Crystal Structures, volume 1, 1963; COD 9008882). The relaxed volume is 2.6% smaller. In the measured cell, the relaxed fractional coordinates put every atom within 0.07 Å of its measured place."], "notes_on_the_results": {"notes": ["Relaxed ZnSb: space group Pbca, 16 atoms in the primitive cell, 23.79 Å³ per atom, 6.53 g/cm³", "Neighbours: Zn has 4 Sb at 2.64 to 2.85 Å and 1 Zn at 2.69 Å. Sb has 4 Zn at 2.64 to 2.85 Å and 1 Sb at 2.78 Å.", "Formation energy: −0.083 eV per atom, from hcp Zn (space group P6_3/mmc) and rhombohedral Sb (space group R-3m).", "Magnetism: no moments.", "r²SCAN had relaxed the crystal to 24.45 Å³ per atom.", "Band gap (HSEsol): 0.56 eV, indirect, from a point near k = (0.44, 0, 0) to a point near k = (0.27, 0.24, 0.12). At their nearest, the two edges' k-points lie 0.28 Å⁻¹ apart. The least direct gap is 1.01 eV, at a point near k = (0.47, 0, 0). On this structure r²SCAN's gap is 0.38 eV, and its least direct gap is 0.77 eV. Here k is in the reciprocal axes of the conventional cell."]}, "run_times": {"this_calculation": ["r²SCAN single point, 5 runs (16 atoms): from 9 s (36 k-points) to 37 s (24 k-points, spin-polarised) on 4 vCPUs (AMD EPYC), summing to 1.8 min.", "r²SCAN relaxation (16 atoms, 48 k-points, 6 steps): 34 s on 16 vCPUs (AMD EPYC).", "HSEsol relaxation (16 atoms, 36 k-points, 6 steps): 6.8 min on 16 vCPUs (AMD EPYC).", "r²SCAN single point with band energies, 3 runs (16 atoms, 72 k-points): from 9 s (bands at 48 k-points) to 19 s (bands at 44 k-points) on 16 vCPUs (AMD EPYC), summing to 42 s.", "r²SCAN single point with band energies, 2 runs (16 atoms, 72 k-points, bands at 7 k-points): 15 to 16 s each on 4 vCPUs (AMD EPYC).", "HSEsol single point with band energies (16 atoms, 54 k-points, bands at 7 k-points): 6.8 min on 16 vCPUs (AMD EPYC).", "Together these used 4.1 vCPU-hours."]}}